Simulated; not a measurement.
{"formula": "C8H5NO6", "space_group": "C2/c", "property": "effective masses", "method": {"name": "r²SCAN+rVV10 without spin–orbit coupling or phonons, as the bare bands' conductivity masses, averaged over each edge's carriers at 300 K", "program": "The DFT code and BoltzTraP2 26.3.1"}, "notes": ["A carrier's mass is the harmonic mean over directions.", "The distance to the next band is the least at one k-point, among the states within 0.1 eV of the edge.", "A density-of-states mass gives the effective density of states at 300 K, and can lie under the conductivity mass where a band isn't parabolic.", "Values are capped at 50 mₑ. A heavier mass is only rough, and the interpolation's noise can make it far too light.", "Coordinates of k are in the reciprocal axes of the conventional cell.", "The remaining notes are on the crystal's structure and ground state.", "In a crystal of molecules, the gap in r²SCAN+rVV10 was typically 35 to 45% narrower than by G₀W₀ in our tests."], "caution": "Some of these results are doubtful; see the notes after them.", "structure": {"cell": {"a": 5.389, "b": 14.28, "c": 10.939, "beta": 100.2}, "sites": [["C", "4e", 0, 0.0669, 0.25], ["C", "4e", 0, 0.2604, 0.25], ["C", "8f", 0.1475, 0.2119, 0.1797], ["C", "8f", 0.148, 0.1141, 0.1776], ["C", "8f", 0.1976, 0.437, 0.9004], ["H", "4e", 0, 0.3361, 0.25], ["H", "8f", 0.0606, 0.4228, 0.5022], ["H", "8f", 0.2638, 0.2496, 0.1253], ["O", "8f", 0.0349, 0.3841, 0.9437], ["O", "8f", 0.1703, 0.075, 0.8196], ["O", "8f", 0.2231, 0.4784, 0.4205], ["N", "4e", 0, 0.9636, 0.25]], "relaxed_in": "r²SCAN+rVV10", "starting_structure": "a measured one from the Crystallography Open Database"}, "values": {"electron_mass_mₑ": 20, "electron_masses_by_direction_mₑ": {"at 12° from the normal to the bc plane": 11, "at 12° from c": 18, "along b": "over 50"}, "electron_density_of_states_mass_mₑ": 15, "effective_density_of_conduction_states_at_300_K_per_cm3": 1.4e+21, "conduction_bottom_at": "zone-boundary point k = (0.5, 0.5, 0)", "distance_to_the_next_conduction_band_eV": 0.0, "hole_mass_mₑ": 7.9, "hole_masses_by_direction_mₑ": {"along b": 4.2, "along a": 7.1, "normal to the ab plane": "over 50"}, "hole_density_of_states_mass_mₑ": 10, "effective_density_of_valence_states_at_300_K_per_cm3": 8.3e+20, "valence_top_at": "zone-boundary point k = (0, 1, 0)", "distance_to_the_next_valence_band_eV": 0.0}, "ground_state": {"method": "r²SCAN+rVV10", "program": "dft", "energy_above_hull_meV_per_atom": 345, "magnetic_order": "none"}, "notes_on_the_results": {"notes": ["Electrons, whose edge lies at the zone-boundary point k = (0.5, 0.5, 0): 11.2 mₑ at 12° from the normal to the bc plane, 18.1 at 12° from c and 110 along b, with a harmonic mean of 19.5. Their density-of-states mass, with all bands and valleys, is 14.9 mₑ. At the edge's own wavevector, the next band lies 0.07 eV higher. Among the states within 0.1 eV of the edge, that vertical distance falls to zero.", "Holes, whose edge lies at the zone-boundary point k = (0, 1, 0): 4.21 mₑ along b, 7.06 along a and 570 normal to the ab plane, with a harmonic mean of 7.87. Their density-of-states mass, with all bands and valleys, is 10.3 mₑ. Two bands meet at the edge, to within 5 meV.", "HSE06 puts the conduction bottom at zone-boundary point k = (0, 1, 0), so the electrons' masses may differ from these."], "on_the_method": {"known_error": "We have no test on crystals of molecules or on bands as narrow as its electrons' and holes', whose masses depend strongly on the functional, and whose real carriers often hop as small polarons."}}, "run_times": {"this_property": ["r²SCAN+rVV10 single point with band energies, 6 runs (40 atoms, 30 k-points): from 5 s (bands at 1 k-point) to 38 s (bands at 320 k-points) on 16 vCPUs, summing to 2.3 min.", "BoltzTraP2, band interpolation and Boltzmann transport (40 atoms, 9 bands, 310 irreducible k-points): 5 s on 4 vCPUs (Intel Xeon).", "Together these used 37 vCPU-minutes."]}}